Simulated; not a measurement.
{"formula": "Bi2Ti2O7", "space_group": "C2/m", "property": "Seebeck coefficient against doping and temperature", "of": {"carriers": "electrons"}, "method": {"name": "Boltzmann equation at a constant relaxation time, on r²SCAN's bands with spin–orbit coupling", "program": "The DFT code and BoltzTraP2 26.3.1"}, "notes": ["BoltzTraP2 interpolated the bands from 236 k-points that symmetry leaves distinct, and misses further points near the edges by about 1 meV.", "Each mass is that of one parabolic band with as many electrons and the same conductivity or Seebeck coefficient.", "The values without an axis are for grains of all orientations side by side. In so low a symmetry the axes are the conductivity's principal ones, which are found anew at each doping and temperature.", "While one sign of carrier conducts, the coefficient depends on how the relaxation time changes with energy, and not on its length. The second set of values has scattering in proportion to the density of states, which in doped crystals missed measurements by more, nearly always falling short, and sometimes had the wrong sign.", "Doping only moves the Fermi level in the static crystal's bands, which is crude at 10²¹ per cm³. Phonon drag and polarons are left out, and whether the crystal can be so doped or so heated isn't calculated.", "The remaining notes are on the crystal's structure and ground state.", "With spin–orbit coupling a gap in r²SCAN is usually too narrow, so it needn't be nearer the real one than the gap without."], "caution": "Some of these results are doubtful; see the notes after them.", "structure": {"cell": {"a": 7.598, "b": 8.203, "c": 5.18, "beta": 96.2}, "sites": [["Bi", "4g", 0, 0.2845, 0], ["Ti", "4i", 0.2391, 0, 0.4594], ["O", "2c", 0, 0, 0.5], ["O", "4i", 0.3922, 0, 0.7719], ["O", "8j", 0.2254, 0.3279, 0.7408]], "relaxed_in": "r²SCAN", "starting_structure": "a calculated one from the Alexandria database"}, "values": {"net_doping_per_cm3": [1e+18, 1e+19, 1e+20, 1e+21], "seebeck_coefficient_microvolt_per_K": {"300 K": [-498, -304, -143, -57], "600 K": [-631, -434, -249, -109], "900 K": [-709, -511, -318, -147]}, "seebeck_coefficient_with_scattering_by_density_of_states_microvolt_per_K": {"300 K": [-426, -232, -64, 15], "600 K": [-530, -333, -146, -9], "900 K": [-606, -408, -215, -49]}, "seebeck_coefficient_by_axis_microvolt_per_K": {"best conducting": {"300 K": [-491, -297, -134, -70], "600 K": [-623, -427, -247, -129], "900 K": [-722, -524, -332, -166]}, "second": {"300 K": [-500, -305, -156, -55], "600 K": [-640, -443, -256, -105], "900 K": [-711, -513, -318, -142]}, "third": {"300 K": [-507, -313, -142, -41], "600 K": [-630, -432, -242, -84], "900 K": [-689, -491, -296, -123]}}, "conductivity_over_relaxation_time_1e18_per_ohm_m_s": {"300 K": [0.028, 0.28, 2.6, 17], "600 K": [0.021, 0.21, 2.0, 13], "900 K": [0.014, 0.14, 1.4, 10]}, "conductivity_over_relaxation_time_by_axis_1e18_per_ohm_m_s": {"best conducting": {"300 K": [0.034, 0.34, 3.0, 19], "600 K": [0.024, 0.24, 2.2, 16], "900 K": [0.016, 0.16, 1.6, 13]}, "second": {"300 K": [0.025, 0.25, 2.4, 18], "600 K": [0.02, 0.2, 1.9, 14], "900 K": [0.014, 0.14, 1.4, 10]}, "third": {"300 K": [0.025, 0.25, 2.3, 13], "600 K": [0.019, 0.19, 1.8, 10], "900 K": [0.012, 0.12, 1.2, 7.6]}}, "fermi_level_above_the_conduction_band_bottom_eV": {"300 K": [-0.08, -0.02, 0.06, 0.21], "600 K": [-0.24, -0.12, 0.01, 0.17], "900 K": [-0.44, -0.26, -0.08, 0.13]}, "conductivity_mass_in_electron_masses": {"300 K": [1.0, 1.0, 1.1, 1.7], "600 K": [1.3, 1.3, 1.4, 2.1], "900 K": [2.0, 2.0, 2.1, 2.8]}, "seebeck_mass_in_electron_masses": {"300 K": [1.0, 1.1, 1.2, 1.9], "600 K": [1.4, 1.5, 1.6, 2.0], "900 K": [1.8, 1.8, 1.8, 2.0]}, "highest_power_factor_over_relaxation_time_1e10_W_per_m_K2_s": {"300 K": 6.4, "600 K": 17, "900 K": 23}, "doping_at_that_power_factor_per_cm3": {"300 K": 3e+20, "600 K": 5e+20, "900 K": 7e+20}, "seebeck_coefficient_at_that_power_factor_microvolt_per_K": {"300 K": -92, "600 K": -141, "900 K": -170}, "with_a_coefficient_of_at_least_100_microvolt_per_K": {"highest_power_factor_over_relaxation_time_1e10_W_per_m_K2_s": {"300 K": 6.3}, "doping_at_that_power_factor_per_cm3": {"300 K": 3e+20}, "seebeck_coefficient_at_that_power_factor_microvolt_per_K": {"300 K": -100}}, "gap_of_these_bands_eV": 2.79}, "ground_state": {"method": "r²SCAN", "program": "dft", "energy_above_hull_meV_per_atom": 47, "magnetic_order": "none"}, "notes_on_the_results": {"notes": ["The bands have a gap of 2.79 eV, against a gap of 3.11 eV without spin–orbit coupling.", "Within 0.3 eV of their bottom, the conduction bands have minima at the zone-boundary point k = (0, 0, 0.5) (one valley), at the zone-boundary point k = (0, 1, 0) (one valley, 0.10 eV higher) and at the zone-boundary point k = (0.5, 0.5, 0) (2 valleys, 0.27 eV higher). Here k is in the reciprocal axes of the conventional cell. Valleys with a barrier of under 15 meV between them count as one.", "The highest power factor is sought among the dopings of 10¹⁷ to 10²¹ per cm³ that give the coefficient the carriers' own sign, and leave the Fermi level within 0.5 eV of the gap. At 300 K its coefficient is under 100 μV/K in size, so the carriers' own conduction of heat would leave a poor thermoelectric.", "The remaining notes are on the crystal's structure and ground state.", "Another structure of this formula, one from the Materials Project in space group Pna2_1, lies 29 meV per atom below the crystal.", "Without spin–orbit coupling, a wide gap in r²SCAN of an oxide of Bi is typically within about 10% of the measured edge of absorption."], "on_the_method": {"known_error": "In our only tests with gaps over 1 eV in r²SCAN, on three oxides and TiCoSb, whose gaps reach 2.2 eV, it fell short of all 14 measured coefficients, typically by a third."}}, "run_times": {"this_property": ["r²SCAN+SOC single point with band energies, 2 runs (11 atoms, 54 k-points): 16 s (bands at 78 k-points) and 25 s (bands at 186 k-points) on 16 vCPUs (AMD EPYC).", "BoltzTraP2, band interpolation and Boltzmann transport (11 atoms, 8 bands, 236 irreducible k-points): 4 s on 4 vCPUs (AMD EPYC).", "BoltzTraP2, band interpolation and search for valleys (11 atoms, 8 bands, 236 irreducible k-points): 2 s on 4 vCPUs (AMD EPYC).", "Together these used 11 vCPU-minutes."]}}